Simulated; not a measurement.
{"material": "amorphous SiO₂/largely crystalline HfO₂ with an oxide layer of 50% Mg and 50% Sc", "family": "dipole layers between amorphous silica and largely crystalline hafnia", "design": {"dopant": "Sc", "codopant": "Mg", "share": 50}, "added_cations_1e14_per_cm2": {"Mg": 3.63, "Sc": 3.63}, "method": "Learned potentials made this structure. NEP89 quenched the two films, and PET-MAD relaxed them, and then, with every mass set to 25 u, melted the middle of the stack at 5000 K, held it at 3200 K for 4.5 ps, cooled it to 1400 K in 9 ps and then to 100 K, and relaxed it. r²SCAN at 500 eV (PAW, Γ point, dipole correction) then relaxed it for up to 12 steps, towards 0.12 eV/Å. Atoms tagged 0 stayed where the potentials put them, and those tagged 2 moved as one body. The undoped stacks' and crystalline oxides' values were calculated beforehand in the DFT code, with the same PAW files. A threshold shift is the vacuum step of a blank, which is the same stack with a layer of HfO₂, less this stack's.", "check_against_measurements": "This method missed its check: for six elements, differences between mean shifts were 0.32 V off, where 0.25 was allowed and predicting no change gives 0.44. That supports a large change's direction, and not its size. The other quantities are unchecked. Measured with Sc alone, in other stacks: −0.05 V for a whole film of its oxide, with fixed charge taken out (Adachi et al., ECS Transactions 11(4), 157, 2007).", "limits": "There is no silicon channel, gate metal or fixed charge, and the layer was put at the interface by hand. The potentials have no explicit long-range electrostatics. PET-MAD's energies favour large dipoles more than r²SCAN's do, so it probably exaggerates differences between layers. The slab's free faces can set its gap. The melt's height is fixed by an assumed volume for each oxide, which the added thickness mostly repeats.", "note": "This is one small glass. Its step scatters from glass to glass by 0.6 to 1.2 V, depending on the layer, so only the mean of many is a prediction. A state's shares are as the DFT code divides it among the atoms, and another division would give other shares.", "zero_of_the_shifts": "The blank only adds HfO₂ to HfO₂, which should shift nothing, yet its vacuum step lies 0.26 ± 0.05 V from that of the stack with no layer, for an unknown cause. So the zero of these shifts is unsure by about that much, and those from the blank were mostly more negative than the measured ones.", "threshold_shift_of_all_cells_V": {"mean": -0.277, "standard_error": 0.072, "cells": 128, "mean_from_the_stack_with_no_layer": -0.012}, "r2SCAN": {"vacuum_step_hafnia_less_silica_eV": -0.756, "slab_gap_eV": 4.06, "highest_filled_state_shares": {"O": 0.96, "Si": 0.0, "Hf": 0.04, "Mg": 0.0, "Sc": 0.0}, "lowest_empty_state_shares": {"O": 0.51, "Si": 0.05, "Hf": 0.36, "Mg": 0.03, "Sc": 0.05}, "threshold_shift_V": -0.924, "largest_force_left_eV_per_angstrom": 0.201, "dopants": {"Mg": {"effective_coordination_number": 3.84, "oxygen_bond_angstrom": 1.976, "share_of_its_oxygens_on_Si": 0.83, "share_of_its_oxygens_on_Hf": 0.17}, "Sc": {"effective_coordination_number": 4.35, "oxygen_bond_angstrom": 2.045, "share_of_its_oxygens_on_Si": 0.33, "share_of_its_oxygens_on_Hf": 0.67}}, "Si_O_Si_bridges": 42, "oxygens_on_one_Si": 13, "O_O_bonds": 0}, "structure_from_the_learned_potentials": {"cell_angstrom": [10.5, 10.5, 28.0], "elements": "O O Si O O Si O Si Si O O O Si O O O O O O O O O O Si O O O O O Si Si O Si Si O O O O Si O O O O Si Si O Si Si Si O O Si Si O Si O O O Si O O O Si O Si O O Si O O O Si O O Hf O O O Hf O Hf O O O O O O Hf O O Hf O O O O O Hf O Hf O Hf O Hf O Hf Hf O Hf Hf Hf O Hf O O Hf O O Hf O Hf O Hf O O O O O O O O Hf Hf O Hf O O O O Hf O Hf O O O Mg Mg O O Mg O Sc O Mg O Sc O Sc O O Sc O O", "tags": "101110010000011110111100011001100101111000100010100000101101001000011010121221211211122112111121122211222212222121212122112212211112111222211212111111111111111111", "positions_angstrom": [[6.839, 8.123, 11.42], [4.267, 9.809, 8.634], [3.476, 0.299, 11.979], [0.654, 4.529, 11.48], [0.561, 2.152, 13.443], [1.011, 0.326, 6.587], [6.202, 9.382, 6.714], [8.814, 9.896, 14.604], [4.406, 6.244, 7.056], [1.91, 1.123, 5.486], [3.037, 5.492, 7.446], [6.726, 3.792, 5.026], [10.164, 8.204, 6.474], [1.017, 6.39, 9.939], [9.82, 1.458, 11.212], [7.636, 0.008, 13.711], [8.238, 4.227, 12.296], [7.624, 4.59, 7.444], [4.633, 9.578, 12.065], [4.536, 2.779, 17.474], [2.213, 10.068, 12.733], [3.037, 0.635, 10.429], [8.337, 10.475, 7.704], [10.288, 6.881, 9.016], [7.386, 8.302, 8.753], [1.776, 3.924, 9.144], [8.199, 10.147, 10.408], [5.408, 3.419, 7.308], [9.9, 5.67, 8.01], [5.562, 8.271, 12.462], [8.449, 4.722, 13.972], [10.489, 1.35, 7.292], [3.357, 1.663, 6.012], [1.711, 4.941, 10.371], [8.288, 2.269, 6.373], [3.818, 4.417, 13.261], [3.226, 5.234, 10.85], [4.443, 7.022, 12.174], [7.906, 8.544, 10.265], [9.252, 4.658, 5.522], [2.946, 2.609, 7.293], [0.332, 9.541, 5.861], [5.957, 8.076, 13.998], [2.288, 4.052, 7.622], [7.985, 3.82, 6.054], [8.599, 2.178, 9.008], [6.932, 3.705, 11.355], [4.647, 9.438, 7.093], [2.756, 9.971, 9.239], [0.233, 6.815, 5.839], [1.908, 10.267, 7.811], [6.268, 4.406, 8.297], [8.918, 1.454, 7.611], [4.84, 5.424, 5.69], [4.416, 2.898, 13.657], [10.433, 8.205, 8.088], [2.216, 8.74, 10.073], [6.773, 4.022, 9.756], [7.622, 9.087, 7.368], [9.24, 7.428, 10.322], [4.16, 0.255, 6.24], [5.475, 5.844, 8.264], [8.433, 1.288, 10.441], [4.175, 7.852, 6.846], [10.364, 5.351, 6.478], [8.543, 8.26, 6.315], [1.026, 4.237, 6.62], [4.314, 5.37, 12.039], [5.769, 4.753, 11.778], [4.233, 2.712, 5.096], [7.227, 2.087, 11.241], [5.255, 3.833, 5.711], [7.541, 4.156, 18.358], [6.592, 0.801, 22.914], [6.072, 2.571, 18.779], [6.595, 4.3, 22.923], [1.341, 0.799, 22.914], [5.291, 4.41, 19.383], [2.636, 9.541, 22.545], [1.619, 4.295, 15.537], [6.776, 7.296, 15.665], [9.362, 2.549, 21.154], [1.788, 1.122, 15.788], [8.423, 9.35, 18.173], [5.678, 0.852, 15.866], [9.033, 7.801, 22.966], [6.64, 6.047, 20.962], [3.791, 1.006, 16.45], [10.488, 4.568, 19.318], [6.637, 9.551, 20.956], [1.422, 6.094, 18.868], [0.166, 0.611, 19.322], [2.571, 7.797, 18.365], [5.693, 7.785, 19.312], [6.641, 2.557, 20.96], [7.326, 5.69, 14.569], [6.381, 5.929, 18.696], [1.389, 6.045, 20.962], [2.639, 2.545, 22.548], [6.593, 7.802, 22.915], [6.502, 9.585, 18.68], [3.108, 0.132, 18.153], [7.888, 9.547, 22.54], [4.109, 9.543, 21.154], [10.475, 0.799, 21.44], [7.889, 2.547, 22.544], [5.426, 0.703, 19.328], [7.889, 6.048, 22.547], [2.637, 6.042, 22.549], [10.474, 7.798, 21.441], [3.782, 7.795, 22.972], [3.562, 4.501, 16.421], [3.787, 4.293, 22.974], [8.459, 8.5, 15.468], [5.223, 7.795, 21.444], [0.115, 7.811, 19.17], [4.111, 6.045, 21.161], [9.398, 4.402, 17.733], [1.34, 7.794, 22.917], [10.478, 4.298, 21.444], [0.093, 5.985, 17.176], [1.609, 9.654, 18.862], [9.033, 0.795, 22.965], [9.36, 9.549, 21.148], [0.609, 7.851, 15.629], [3.781, 0.79, 22.967], [1.391, 2.555, 20.961], [7.583, 1.346, 18.177], [10.052, 2.646, 17.21], [3.114, 6.4, 15.609], [1.242, 6.2, 14.791], [5.228, 4.297, 21.448], [2.726, 4.885, 18.099], [9.414, 0.747, 17.765], [5.329, 6.009, 16.898], [4.113, 2.547, 21.16], [1.387, 9.546, 20.958], [9.036, 4.296, 22.968], [5.222, 0.795, 21.442], [5.831, 8.684, 16.931], [9.717, 7.925, 17.242], [1.344, 4.298, 22.922], [7.99, 6.636, 17.419], [9.361, 6.048, 21.158], [10.419, 6.321, 12.009], [0.434, 0.474, 12.502], [9.02, 0.615, 15.714], [3.896, 1.696, 12.672], [10.092, 3.134, 12.165], [10.222, 9.72, 13.826], [7.121, 1.593, 14.827], [3.776, 2.777, 15.135], [2.577, 8.16, 11.87], [9.86, 5.558, 13.79], [1.411, 9.742, 15.187], [0.372, 9.707, 17.189], [3.87, 7.914, 16.815], [8.716, 3.393, 14.853], [3.303, 9.458, 15.706], [0.523, 2.59, 15.277], [6.023, 2.853, 13.665], [1.516, 6.952, 12.958]]}, "structure_after_r2SCAN": {"cell_angstrom": [10.5, 10.5, 28.0], "elements": "O O Si O O Si O Si Si O O O Si O O O O O O O O O O Si O O O O O Si Si O Si Si O O O O Si O O O O Si Si O Si Si Si O O Si Si O Si O O O Si O O O Si O Si O O Si O O O Si O O Hf O O O Hf O Hf O O O O O O Hf O O Hf O O O O O Hf O Hf O Hf O Hf O Hf Hf O Hf Hf Hf O Hf O O Hf O O Hf O Hf O Hf O O O O O O O O Hf Hf O Hf O O O O Hf O Hf O O O Mg Mg O O Mg O Sc O Mg O Sc O Sc O O Sc O O", "tags": "101110010000011110111100011001100101111000100010100000101101001000011010121221211211122112111121122211222212222121212122112212211112111222211212111111111111111111", "positions_angstrom": [[6.912, 8.262, 11.382], [4.267, 9.809, 8.634], [3.566, 0.506, 11.822], [0.85, 4.593, 11.502], [0.303, 2.321, 13.308], [1.011, 0.326, 6.587], [6.202, 9.382, 6.714], [8.933, 10.078, 14.288], [4.406, 6.244, 7.056], [1.91, 1.123, 5.486], [3.037, 5.492, 7.446], [6.726, 3.792, 5.026], [10.164, 8.204, 6.474], [1.034, 6.431, 9.907], [10.167, 1.476, 10.89], [7.794, 0.114, 13.308], [8.325, 4.493, 12.161], [7.624, 4.59, 7.444], [4.831, 9.945, 11.89], [4.637, 2.971, 17.158], [2.378, 10.239, 12.662], [3.024, 0.764, 10.302], [8.337, 10.475, 7.704], [10.288, 6.881, 9.016], [7.386, 8.302, 8.753], [1.816, 3.948, 9.156], [8.364, 10.178, 10.37], [5.408, 3.419, 7.308], [9.9, 5.67, 8.01], [5.612, 8.563, 12.318], [8.462, 4.964, 13.806], [10.489, 1.35, 7.292], [3.357, 1.663, 6.012], [1.831, 5.039, 10.328], [8.288, 2.269, 6.373], [3.932, 4.746, 12.879], [3.358, 5.513, 10.564], [4.451, 7.378, 11.959], [7.985, 8.601, 10.23], [9.252, 4.658, 5.522], [2.946, 2.609, 7.293], [0.332, 9.541, 5.861], [5.9, 8.376, 13.869], [2.288, 4.052, 7.622], [7.985, 3.82, 6.054], [8.599, 2.178, 9.008], [6.888, 3.811, 11.43], [4.647, 9.438, 7.093], [2.752, 10.03, 9.208], [0.233, 6.815, 5.839], [1.908, 10.267, 7.811], [6.268, 4.406, 8.297], [8.918, 1.454, 7.611], [4.84, 5.424, 5.69], [4.466, 3.241, 13.238], [10.433, 8.205, 8.088], [2.165, 8.847, 10.066], [6.537, 3.776, 9.761], [7.622, 9.087, 7.368], [9.261, 7.434, 10.296], [4.16, 0.255, 6.24], [5.475, 5.844, 8.264], [8.651, 1.31, 10.421], [4.175, 7.852, 6.846], [10.364, 5.351, 6.478], [8.543, 8.26, 6.315], [1.026, 4.237, 6.62], [4.496, 5.734, 11.706], [6.011, 5.305, 11.486], [4.233, 2.712, 5.096], [7.716, 2.251, 11.375], [5.255, 3.833, 5.711], [7.631, 4.352, 18.023], [6.625, 1.06, 22.539], [6.166, 2.811, 18.454], [6.628, 4.559, 22.549], [1.374, 1.058, 22.54], [5.38, 4.672, 19.007], [2.669, 9.8, 22.171], [1.88, 4.449, 15.281], [6.867, 7.575, 15.404], [9.395, 2.807, 20.78], [2.095, 1.375, 15.324], [8.541, 9.563, 17.824], [5.843, 1.161, 15.314], [9.066, 8.059, 22.592], [6.673, 6.306, 20.588], [3.992, 1.229, 16.081], [10.508, 4.841, 18.918], [6.67, 9.809, 20.582], [1.492, 6.318, 18.512], [0.214, 0.873, 18.962], [2.62, 8.065, 18.061], [5.743, 8.03, 18.949], [6.674, 2.816, 20.586], [7.348, 6.027, 14.232], [6.52, 6.179, 18.403], [1.422, 6.304, 20.588], [2.672, 2.803, 22.173], [6.626, 8.061, 22.541], [6.632, 9.877, 18.373], [3.159, 0.429, 17.786], [7.921, 9.806, 22.166], [4.142, 9.802, 20.78], [10.508, 1.057, 21.066], [7.922, 2.805, 22.17], [5.459, 0.953, 18.962], [7.922, 6.306, 22.173], [2.67, 6.301, 22.175], [10.507, 8.056, 21.067], [3.815, 8.053, 22.598], [3.767, 4.754, 16.181], [3.82, 4.552, 22.6], [8.59, 8.689, 15.146], [5.256, 8.054, 21.07], [0.17, 8.036, 18.798], [4.144, 6.304, 20.787], [9.435, 4.644, 17.309], [1.374, 8.053, 22.543], [10.511, 4.557, 21.07], [0.23, 6.173, 16.748], [1.688, 9.938, 18.494], [9.066, 1.054, 22.591], [9.393, 9.808, 20.774], [0.805, 8.111, 15.415], [3.814, 1.048, 22.593], [1.424, 2.813, 20.586], [7.634, 1.487, 17.913], [10.132, 2.869, 16.839], [3.233, 6.64, 15.396], [1.343, 6.369, 14.68], [5.261, 4.556, 21.074], [2.861, 5.143, 17.834], [9.468, 0.971, 17.412], [5.465, 6.289, 16.601], [4.147, 2.806, 20.786], [1.42, 9.804, 20.584], [9.07, 4.555, 22.594], [5.256, 1.054, 21.068], [5.964, 9.013, 16.648], [9.828, 8.165, 16.908], [1.377, 4.556, 22.548], [8.142, 6.809, 17.103], [9.394, 6.306, 20.784], [10.481, 6.369, 11.944], [0.611, 0.668, 12.334], [8.99, 0.821, 15.377], [3.831, 1.982, 12.43], [10.049, 3.233, 11.847], [10.382, 9.901, 13.602], [7.314, 1.802, 14.303], [4.154, 3.137, 14.79], [2.577, 8.309, 11.82], [9.942, 5.68, 13.772], [1.616, 9.917, 14.884], [0.467, 10.027, 16.812], [4.021, 8.144, 16.606], [8.454, 3.667, 14.769], [3.494, 9.666, 15.451], [0.761, 2.791, 15.065], [6.066, 3.184, 12.84], [1.54, 7.096, 12.839]]}, "run_times": ["melt and quench of 2 cells with the learned potential PET-MAD, 64 runs (162 atoms): 2,001 to 4,975 s each on 4 vCPUs (AMD EPYC, Intel Xeon).", "r²SCAN relaxation, 128 runs (162 atoms): 108 to 693 s each on 16 vCPUs (AMD EPYC, Intel Xeon).", "HSE06 single point, 4 runs (162 atoms): 415 to 692 s each on 16 vCPUs (AMD EPYC)."]}